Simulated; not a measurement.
{"step": "Al(N(CH3)2)(C2H5)* → Al(N(CH3)2)* + C2H5*", "face": "D0₂₃-ZrAl₃(110)", "about": "Part of a network of reactions for the thermal atomic layer deposition of ZrAl3 on itself. The slab was cut from the crystal at rev-vdW-DF2's lattice (a = 4.007, c = 17.296 Å), and is 8.6 Å thick, with its lowest 57% of atoms held and Al outermost. In rev-vdW-DF2 it had the lowest surface energy of 26 endings of 5 low-index faces that aren't polar, each in its smallest cell, at chemical potentials midway between those of the film's equilibria with its two neighbouring solids. In rev-vdW-DF2's tests of this slab with Cl, CO and an adatom, a finer k-mesh than the energies' moved an energy of adsorption by up to 0.03 eV (1.9%), a wider cell (where the site was the same) by 0.01 eV (0.7%), and more held layers by 0.05 eV (3.6%), where the percentages are of those energies' mean size. The film is taken to be this form of the crystal, though it may grow in another, or be amorphous.", "method": "Plane-wave PAW DFT in our DFT code. rev-vdW-DF2 made the structures and vibrations, from starts that learned potentials proposed, and r²SCAN+rVV10, optB88-vdW and RPBE are single points on those structures. optB88-vdW is close kin to rev-vdW-DF2, so their agreement shows little, and RPBE has no dispersion, so it binds large fragments too weakly. A star marks what is adsorbed. Each fragment is alone in its cell on a clean face, where a film that grows is crowded and rough. Energies are electronic, with no zero-point energy unless they say so. The slab is Al66Zr18, with its lowest 48 atoms held, in a cell of 1.47 nm² by 27.5 Å, with a dipole correction. Its k-mesh is 2×2 shifted for structures and 3×3 shifted for energies, which are extrapolated from a Gaussian smearing of 0.2 eV. Each energy had a search for lower electronic states. rev-vdW-DF2's also tested for a magnet, and the other methods have spin only where it found one. Wavenumbers are with the slab held still, so by the reduced mass the stretch of a bond to one of its atoms is too low, by up to about half where that atom is much the lighter. Reactants and products are each at their lowest found, and apart, from runs that aren't among those timed here. Atoms count as bonded within 1.22 times the sum of their covalent radii plus 0.1 Å, and hollows of different stacking aren't told apart.", "search": "The learned potential PET-MAD began 18 scans and 40 guesses with the bonds half made, and refined the lowest, which it also tried at 24 other places. Another learned potential climbed from 32 copies of the lowest tops. DFT tried 3 of the lowest paths, and a lower one may exist. Moves between sites and conformers are taken to be faster than the step. One calculator jumped between all these structures, which is the likely cause of any warning on its trajectory's energy.", "known_errors": ["Against 15 barriers of small molecules on Ru, Rh, Ir and NiAl, derived from measurements (three are those of functionals that match molecular beams, one of them RPBE), the mean absolute error was 0.41 eV (46% of the mean size) in rev-vdW-DF2, 0.50 (55%) in r²SCAN+rVV10, 0.35 (39%) in optB88-vdW and 0.16 (18%) in RPBE. On average rev-vdW-DF2 put the 7 from the gas 0.56 eV (77%) too low, the 5 splittings on the surface 0.29 eV (31%) too low and the 3 recombinations 0.28 eV (22%) too high. In rev-vdW-DF2, 29 differences between them of over 0.2 eV (0.87 on average) were 58% off, and 86% had the right sign. So rev-vdW-DF2 missed our pass mark (0.2 eV and 25%, with differences under 50% off and 85% right in sign). RPBE met it. Trends between faces are barely tested. No measured case had a halogen, a precursor or a large ligand, or was on Mo or a silicide.", "In all 26 whole reactions that were checked against tabulated enthalpies (of metal halides, carbonyls and RuO₄), all four methods put the way from the gaseous precursor to the film too far uphill, by a mean 1.6 to 1.9 eV a molecule (47% to 57% of the mean size). Their spread doesn't show this error, and how it's shared among the steps is unknown.", "A random 162 steps were searched again on PET-MAD alone, about three times as hard and from another seed. In rev-vdW-DF2 its top was over 0.1 eV lower (about 14% of a typical barrier) in 24, and that much higher in 11. Only 10 of the lower ones were converged saddles that lead to the products, and those were at most 0.5 eV lower.", "As a test of the program alone, VASP made r²SCAN+rVV10 single points on the same structures for 1099 steps of smaller fragments without spin. Its barriers differed from our DFT code's by a mean 0.004 eV (0.6% of their mean size), and by at most 0.03."], "outcome": "The top is a saddle that was converged on DFT's forces, with a negative curvature along its mode. DFT relaxations from its two sides gave the structures before and after it. Those could stop at 0.05 eV/Å, so either may be a shelf and no true minimum.", "top_above_the_reactants_eV": {"r²SCAN+rVV10": 0.79, "optB88-vdW": 0.78, "RPBE": 0.74}, "reaction_energy_eV": {"rev-vdW-DF2": 0.62, "r²SCAN+rVV10": 0.65, "optB88-vdW": 0.64, "RPBE": 0.52, "range": "0.13 eV, 21% of their mean size (0.03 eV without RPBE)", "signs": "agree"}, "rates": {"about": "By transition-state theory, at kT/h over the highest in free energy of the top and the two sides, with no tunnelling, diffusion or count of equivalent paths. Where two fragments meet, a constant is per site, and is to be multiplied by both coverages. The adsorbate's atoms vibrate harmonically on a rigid slab, with imaginary modes and those under 50 cm⁻¹ raised to that, which understates the entropy of what is loosely bound.", "°C": [200, 300, 400], "forward": {"rev-vdW-DF2_zero_point_change_to_the_top_eV": -0.05, "rev-vdW-DF2_prefactor_over_the_top_at_300_°C_per_s": "3.4e+12", "log10_rate_constant_per_s": {"rev-vdW-DF2": [5.0, 6.4, 7.3], "r²SCAN+rVV10": [4.6, 6.0, 7.0], "optB88-vdW": [4.7, 6.1, 7.1], "RPBE": [5.1, 6.4, 7.4], "range": [0.5, 0.4, 0.4], "range_without_RPBE": [0.4, 0.4, 0.3]}}, "backward": {"rev-vdW-DF2_zero_point_change_to_the_top_eV": -0.03, "rev-vdW-DF2_prefactor_over_the_top_at_300_°C_per_s": "1.9e+12", "log10_rate_constant_per_s": {"rev-vdW-DF2": [11.3, 11.5, 11.6], "r²SCAN+rVV10": [11.1, 11.3, 11.5], "optB88-vdW": [11.1, 11.3, 11.5], "RPBE": [10.2, 10.6, 10.9], "range": [1.1, 0.9, 0.7], "range_without_RPBE": [0.2, 0.2, 0.1]}}}, "in_rev-vdW-DF2": {"apart": {"Al(N(CH3)2)(C2H5)*": "Al to 4 Al and 1 Zr; N to 1 Al", "Al(N(CH3)2)*": "Al to 5 Al; N to 1 Al", "C2H5*": "C to 1 Al"}, "along_the_path": {"before": {"eV_against_the_top_on_the_structures_mesh": -0.78, "parting_Al1–C2_Å": 2.0, "bonded": "Al to 4 Al and 1 Zr; N to 1 Al"}, "top": {"eV_against_the_top_on_the_structures_mesh": 0.0, "parting_Al1–C2_Å": 2.62, "bonded": "Al to 4 Al and 1 Zr; C to 1 Al; N to 1 Al"}, "after": {"eV_against_the_top_on_the_structures_mesh": -0.17, "parting_Al1–C2_Å": 3.53, "bonded": "Al to 4 Al and 1 Zr; C to 1 Al; N to 1 Al"}}, "at_the_top": {"bonds_to_the_slab_Å": {"Al1–Zr(s)": [2.65], "Al1–Al(s)": [2.68, 2.73, 2.81, 3.17], "C2–Al(s)": [2.11], "N13–Al(s)": [2.16]}, "own_bonds_Å": {"C2–C5": 1.53, "Al1–N13": 1.93, "C9–N13": 1.48, "N13–C14": 1.48}, "bader_charge_e": -1.06, "bader_charges_e": {"Al1": 0.63, "C2": -0.64, "C5": 0.02, "C9": 0.28, "N13": -1.5, "C14": 0.3}, "work_function_eV": {"clean": 4.21, "with_it": 3.61}, "d_band_centre_of_the_bonded_atoms_when_clean_eV": 1.24, "largest_move_of_a_slab_atom_Å": 0.28, "wavenumbers_cm-1": "70i 46 79 91 103 112 168 177 199 216 224 238 254 262 351 385 389 521 537 843 887 932 979 1019 1073 1096 1132 1155 1165 1207 1356 1382 1385 1410 1415 1426 1432 1436 1440 1453 2631 2894 2896 2902 2907 2950 2956 2960 2965 2965 2991", "structure_Å": "Al1 0.00 0.00 1.05; C2 -2.29 -0.18 2.30; H3 -2.93 0.56 2.81; H4 -1.29 0.13 2.73; C5 -2.59 -1.60 2.80; H6 -3.66 -1.84 2.65; H7 -2.38 -1.73 3.87; H8 -2.02 -2.36 2.24; C9 2.36 0.68 2.60; H10 1.94 0.84 3.61; H11 3.44 0.44 2.72; H12 2.27 1.61 2.02; N13 1.67 -0.43 1.91; C14 1.77 -1.66 2.73; H15 2.82 -1.95 2.86; H16 1.25 -2.50 2.23; H17 1.32 -1.51 3.73; Zr(s) -0.30 -0.25 -1.56; Al(s) -0.80 2.36 0.08; Al(s) -2.69 0.21 0.26; Al(s) 2.36 -0.76 -0.11; Al(s) 0.26 -2.82 -0.36"}}, "run_times": ["a search for a fragment's poses with the learned potential PET-MAD (101 atoms): 962 s on 16 vCPUs (AMD EPYC).", "a search for a step's saddles with the learned potential PET-MAD (101 atoms): 1,609 s on 16 vCPUs (AMD EPYC).", "rev-vdW-DF2 search for a saddle and its ends in our DFT code, with the learned potential PET-MAD choosing the steps, 2 runs (101 atoms): 933 to 1,835 s each on 16 vCPUs (Intel Xeon).", "rev-vdW-DF2 relaxation of a slab in our DFT code (84 atoms): 34 s on 16 vCPUs (Intel Xeon).", "rev-vdW-DF2 single point on a slab in our DFT code, with a search for lower electronic states, 3 runs (84 to 101 atoms): 20 to 546 s each on 16 vCPUs (AMD EPYC, Intel Xeon).", "r²SCAN+rVV10 single point on a slab in our DFT code, with a search for lower electronic states, 2 runs (84 to 101 atoms): 112 to 309 s each on 16 vCPUs (AMD EPYC, Intel Xeon).", "optB88-vdW single point on a slab in our DFT code, with a search for lower electronic states, 2 runs (84 to 101 atoms): 71 to 76 s each on 16 vCPUs (AMD EPYC, Intel Xeon).", "RPBE single point on a slab in our DFT code, with a search for lower electronic states, 2 runs (84 to 101 atoms): 30 to 88 s each on 16 vCPUs (AMD EPYC).", "searches for saddles and their ends with a learned potential, and not DFT (101 atoms): 30 s on one shared H100.", "rev-vdW-DF2 force constants of an adsorbate by finite differences in our DFT code, 3 runs (101 atoms): 410 to 1,791 s each on 16 vCPUs (AMD EPYC, Intel Xeon)."]}